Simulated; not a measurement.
{"formula": "AgTe", "space_group": "Pnma", "property": "phonon spectrum", "method": {"name": "harmonic phonons by finite displacements in r²SCAN+rVV10", "program": "Our DFT code for the forces and phonopy 4.13 for the interpolation, with our own scripts for the force constants and sums", "known_error": "In our tests of r²SCAN, 11 of 136 crystals with a measured structure had an imaginary mode, and in 7 crystals whose lowest mode was at 20i to 73i cm⁻¹, VASP's lay within 9 cm⁻¹ of it."}, "notes": ["The force constants are from frozen waves at 8 distinct wavevectors, on a superlattice that is at least 9 Å across.", "The LO–TO splitting is from Born charges and ε∞ found by perturbation theory in our DFT code with r²SCAN.", "The optical frequencies at Γ are without the shift of the longitudinal modes.", "The zone's boundary is listed only where a wave doubles the cell.", "The dispersion's lines are in the reciprocal axes of the conventional cell, and run from Γ up to the wave that doubles the primitive cell. A point with * is interpolated, which is least sure for the lowest branches, and can make a real mode imaginary. At ζ = 0 the longitudinal modes have their shift for that direction. On a superlattice under 10 Å across, a low mode with * can be off by half or more, as one was in our test of HfVGe. Only the lowest and the highest modes are listed, and … stands for the rest.", "A negative frequency is an imaginary one.", "Wavevectors q are in the reciprocal axes of the conventional cell.", "The values leave out spin–orbit coupling.", "The remaining notes are on the crystal's structure and ground state.", "r²SCAN+rVV10 puts Cu's and Ag's filled d levels too high, so such a compound's gap is typically 0.6 to 1.1 eV too narrow, and can close."], "caution": "Some of these results are doubtful; see the notes after them.", "structure": {"cell": {"a": 19.889, "b": 8.942, "c": 4.656}, "sites": [["Ag", "4c", 0.0579, 0.25, 0.2106], ["Ag", "4c", 0.3457, 0.25, 0.2152], ["Ag", "8d", 0.0688, 0.0039, 0.6088], ["Te", "4c", 0.2402, 0.25, 0.8106], ["Te", "4c", 0.4747, 0.25, 0.7989], ["Te", "8d", 0.1586, 0.0227, 0.069]], "relaxed_in": "r²SCAN+rVV10", "starting_structure": "a measured one from the Crystallography Open Database"}, "values": {"has_imaginary_modes": true, "most_imaginary_frequency_cm-1": -13, "most_imaginary_at": "Γ", "highest_frequency_cm-1": 155, "optical_frequencies_at_gamma_cm-1": [-13, 8, 18, 19, 19, 21, 25, 26, 27, 32, 36, 36, 40, 40, 41, 43, 44, 45, 46, 47, 48, 48, 48, 49, 50, 51, 52, 52, 57, 57, 58, 60, 62, 62, 63, 70, 72, 75, 75, 77, 78, 80, 82, 82, 82, 86, 86, 90, 91, 93, 94, 94, 94, 96, 97, 101, 101, 104, 109, 110, 110, 111, 113, 114, 115, 117, 117, 120, 120, 122, 123, 124, 125, 126, 126, 129, 129, 135, 138, 138, 138, 139, 139, 141, 144, 145, 145, 146, 146, 150, 152, 154, 154], "highest_longitudinal_frequency_at_gamma_cm-1": 155, "frequencies_at_zone_boundary_cm-1": {"q = (1/2, 0, 0)": [-11, -11, 12, 12, 17, 17, 21, 21, 23, 23, 24, 24, 29, 29, 39, 39, 40, 40, 43, 43, 45, 45, 46, 46, 49, 49, 50, 50, 55, 55, 57, 57, 57, 57, 58, 58, 63, 63, 74, 74, 76, 76, 78, 78, 79, 79, 84, 84, 85, 85, 91, 91, 93, 93, 94, 94, 97, 97, 102, 102, 109, 109, 110, 110, 113, 113, 115, 115, 117, 117, 121, 121, 122, 122, 126, 126, 127, 127, 128, 128, 135, 135, 139, 139, 139, 139, 143, 143, 145, 145, 146, 146, 151, 151, 154, 154], "q = (0, 1/2, 0)": [9, 9, 15, 15, 22, 22, 24, 24, 24, 24, 25, 25, 32, 32, 38, 38, 41, 41, 44, 44, 45, 45, 48, 48, 48, 48, 49, 49, 56, 56, 60, 60, 61, 61, 64, 64, 68, 68, 69, 69, 73, 73, 76, 76, 76, 76, 77, 77, 84, 84, 86, 86, 93, 93, 94, 94, 98, 98, 102, 102, 102, 102, 106, 106, 114, 114, 115, 115, 119, 119, 119, 119, 123, 123, 125, 125, 128, 128, 128, 128, 137, 137, 138, 138, 142, 142, 143, 143, 147, 147, 147, 147, 150, 150, 152, 152], "q = (0, 0, 1/2)": [9, 9, 20, 20, 23, 23, 24, 24, 27, 27, 29, 29, 35, 35, 40, 40, 43, 43, 48, 48, 50, 50, 52, 52, 52, 52, 53, 53, 58, 58, 59, 59, 63, 63, 66, 66, 68, 68, 69, 69, 69, 69, 72, 72, 76, 76, 82, 82, 82, 82, 87, 87, 93, 93, 101, 101, 103, 103, 104, 104, 109, 109, 110, 110, 116, 116, 118, 118, 124, 124, 124, 124, 126, 126, 129, 129, 129, 129, 136, 136, 138, 138, 139, 139, 140, 140, 142, 142, 145, 145, 151, 151, 152, 152, 152, 152], "q = (1/2, 0, 1/2)": [10, 10, 22, 22, 22, 22, 24, 24, 25, 25, 29, 29, 36, 36, 39, 39, 43, 43, 47, 47, 50, 50, 51, 51, 52, 52, 53, 53, 58, 58, 62, 62, 63, 63, 65, 65, 65, 65, 69, 69, 70, 70, 72, 72, 78, 78, 81, 81, 82, 82, 87, 87, 92, 92, 101, 101, 103, 103, 105, 105, 109, 109, 110, 110, 117, 117, 117, 117, 124, 124, 124, 124, 126, 126, 129, 129, 129, 129, 136, 136, 138, 138, 139, 139, 139, 139, 142, 142, 145, 145, 151, 151, 152, 152, 152, 152], "q = (1/2, 1/2, 0)": [12, 12, 12, 12, 23, 23, 23, 23, 24, 24, 24, 24, 36, 36, 36, 36, 42, 42, 42, 42, 46, 46, 46, 46, 49, 49, 49, 49, 58, 58, 58, 58, 62, 62, 62, 62, 69, 69, 69, 69, 74, 74, 74, 74, 77, 77, 77, 77, 85, 85, 85, 85, 93, 93, 93, 93, 100, 100, 100, 100, 104, 104, 104, 104, 115, 115, 115, 115, 119, 119, 119, 119, 124, 124, 124, 124, 129, 129, 129, 129, 138, 138, 138, 138, 143, 143, 143, 143, 147, 147, 147, 147, 151, 151, 151, 151], "q = (0, 1/2, 1/2)": [14, 14, 18, 18, 24, 24, 24, 24, 28, 28, 33, 33, 36, 36, 36, 36, 44, 44, 46, 46, 49, 49, 49, 49, 55, 55, 55, 55, 56, 56, 59, 59, 61, 61, 62, 62, 69, 69, 69, 69, 71, 71, 72, 72, 80, 80, 83, 83, 87, 87, 87, 87, 93, 93, 94, 94, 102, 102, 103, 103, 108, 108, 108, 108, 117, 117, 117, 117, 125, 125, 125, 125, 129, 129, 129, 129, 132, 132, 133, 133, 134, 134, 141, 141, 142, 142, 143, 143, 146, 146, 147, 147, 150, 150, 151, 151], "q = (1/2, 1/2, 1/2)": [16, 16, 16, 16, 24, 24, 24, 24, 30, 30, 30, 30, 36, 36, 36, 36, 45, 45, 45, 45, 49, 49, 49, 49, 56, 56, 56, 56, 57, 57, 57, 57, 62, 62, 62, 62, 70, 70, 70, 70, 71, 71, 71, 71, 81, 81, 81, 81, 87, 87, 87, 87, 93, 93, 93, 93, 102, 102, 102, 102, 108, 108, 108, 108, 117, 117, 117, 117, 124, 124, 124, 124, 129, 129, 129, 129, 132, 132, 132, 132, 138, 138, 138, 138, 143, 143, 143, 143, 147, 147, 147, 147, 150, 150, 150, 150]}, "dispersion_cm-1": {"(ζ, 0, 0)": {"ζ = 0": [-13, 0, 0, 0, 8, 18, 19, 19, 21, 25, 26, 27, 32, 36, 36, 39, 40, "…", 146, 151, 152, 154, 155], "ζ = 1/4*": [-12, -8, 6, 12, 13, 17, 18, 20, 23, 25, 25, 27, 30, 34, 37, "…", 146, 151, 152, 154, 155], "ζ = 1/2": [-11, -11, 12, 12, 17, 17, 21, 21, 23, 23, 24, 24, 29, 29, 39, 39, 40, 40, 43, 43, 45, 45, 46, 46, 49, 49, 50, 50, 55, 55, "…", 143, 143, 145, 145, 146, 146, 151, 151, 154, 154]}, "(0, ζ, 0)": {"ζ = 0": [-13, 0, 0, 0, 8, 18, 19, 20, 21, 25, 26, 27, 32, 36, 36, 39, 40, "…", 146, 151, 152, 154, 154], "ζ = 1/4*": [-10, -7, 14, 17, 19, 21, 21, 22, 22, 24, 25, 29, 30, 31, 38, "…", 147, 150, 152, 153, 153], "ζ = 1/2": [9, 9, 15, 15, 22, 22, 24, 24, 25, 25, 25, 25, 33, 33, 38, 38, 41, 41, 44, 44, 45, 45, 47, 47, 48, 48, 49, 49, 56, 56, "…", 143, 143, 147, 147, 147, 147, 150, 150, 152, 152]}, "(0, 0, ζ)": {"ζ = 0": [-13, 0, 0, 0, 8, 18, 19, 19, 21, 25, 26, 27, 32, 36, 39, 40, 40, "…", 147, 151, 152, 154, 154], "ζ = 1/4*": [7, 11, 15, 17, 18, 20, 22, 24, 25, 25, 26, 29, 29, 34, 40, "…", 150, 152, 152, 153, 154], "ζ = 1/2": [9, 9, 20, 20, 23, 23, 24, 24, 27, 27, 29, 29, 35, 35, 40, 40, 43, 43, 48, 48, 50, 50, 51, 51, 53, 53, 53, 53, 58, 58, "…", 142, 142, 145, 145, 151, 151, 152, 152, 152, 152]}}, "density_of_states": {"bin_width_cm-1": 10, "percent_of_modes": [1, 4, 8, 4, 9, 9, 7, 8, 6, 5, 7, 6, 9, 6, 8, 4], "percent_imaginary": 0.4}, "mean_frequency_cm-1": null, "zero_point_energy_meV_per_atom": null, "vibrational_entropy_J_per_K_mol_atoms": null, "isochoric_heat_capacity_J_per_K_mol_atoms": null}, "ground_state": {"method": "r²SCAN+rVV10", "program": "our DFT code", "energy_above_hull_meV_per_atom": 8, "magnetic_order": "none"}, "notes_on_the_results": {"notes": ["There are imaginary modes at 2 of the 8 wavevectors that were calculated. The lowest calculated mode is 13i cm⁻¹ at Γ. It has 80% of its kinetic energy on Ag and 20% on Te. Ag moves furthest. So the crystal would probably distort at 0 K, unless zero-point motion prevents it. Heat can make such a structure stable, which harmonic phonons can't show.", "The sums over the modes don't count as values, since they need every mode to be real. With every imaginary mode, which is 0.4% of all, taken as a real one of the same size, the sums over the zone give a mean frequency of 85 cm⁻¹, a zero-point energy of 15.8 meV per atom, and at 298 K an entropy of 51.6 and a heat capacity of 24.5 J/(K·mol of atoms).", "The remaining notes are on the crystal's structure and ground state.", "Learned potentials relaxed some other structures of this formula and put them higher, and DFT didn't calculate them, so one may still be lower."]}, "run_times": {"this_property": ["Our DFT code, r²SCAN+rVV10 single point, 120 runs: from 94 s (32 atoms, 96 k-points) to 15 min (64 atoms, 48 k-points) on 16 vCPUs, summing to 14 h.", "Our DFT code, r²SCAN DFPT permittivity and Born charges with their ground state (32 atoms, 48 k-points, further k-points of its own for the field's response): 10 min on 16 vCPUs (Intel Xeon).", "phonopy, phonon spectrum and thermal properties from given force constants (32 atoms): 7 s on 4 vCPUs (AMD EPYC).", "phonopy, phonon density of states from given force constants (32 atoms): 3 s on 4 vCPUs (AMD EPYC).", "phonopy, phonon dispersion from given force constants (32 atoms): 2 s on 4 vCPUs (AMD EPYC).", "Together these used 223 vCPU-hours."]}}